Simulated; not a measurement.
{"formula": "TiIr3", "space_group": "Pm-3m", "property": "vacancy", "of": {"defect": "Ti vacancy", "charge": 0}, "method": {"name": "r²SCAN supercell, relaxed in a fixed cell", "program": "dft", "known_error": "In 25 pure metals the vacancy's energy was 0.3 eV from the measured one on average and up to 1.1 eV off; no alloy or metallic compound was checked, and of magnetic compounds only two oxides, whose O vacancies were 0.3 and 0.9 eV too high."}, "notes": ["It is in a supercell of 48 atoms that repeats every 9.4 Å.", "In the compound the chemical potential of Ti is at most its element's, and wherever it is lower, the vacancy costs less by as much.", "The values leave out spin–orbit coupling."], "caution": "The crystal's structure or ground state is in some doubt; see the notes after the results.", "structure": {"cell": {"a": 3.851}, "sites": [["Ti", "1a", 0, 0, 0], ["Ir", "3c", 0, 0.5, 0.5]], "relaxed_in": "r²SCAN", "starting_structure": "a measured one from the Crystallography Open Database"}, "values": {"formation_energy_with_its_atom_put_in_its_element_eV": 5.85, "the_same_with_no_atom_moved_eV": 5.93, "element_as": "ω-Ti (space group P6/mmm, lower in r²SCAN than its usual form)", "change_of_net_moment_muB": 0.0}, "ground_state": {"method": "r²SCAN", "program": "dft", "energy_above_hull_meV_per_atom": 0, "magnetic_order": "none"}, "notes_on_the_results": {"notes": ["Relaxing moves the nearest atoms: 12 Ir by 0.03 Å inwards on average.", "A learned potential (PET-OMat) gave DFT its first guess, and found no other low minimum by pushing the atoms around this vacancy.", "The remaining notes are on the crystal's structure and ground state.", "Learned potentials relaxed some other structures of this formula and put them higher, and DFT didn't calculate them, so one may still be lower."]}, "run_times": {"this_property": ["The learned potential PET-OMat, relaxations of a supercell with a vacancy (47 atoms, 1 defect position): 18 s on 16 vCPUs (Intel Xeon).", "r²SCAN relaxation in a fixed cell, 2 runs (3×3×3 k-mesh, 3 steps): 66 s (47 atoms) and 2.4 min (48 atoms) on 16 vCPUs (AMD EPYC).", "r²SCAN single point, 4 runs (47 atoms): from 25 s (3×3×3 k-mesh) to 6.0 min (6×6×6 k-mesh) on 16 vCPUs, summing to 13 min.", "r²SCAN single point, 2 runs (4 atoms): 8 s (324 k-points) and 44 s (2,592 k-points) on 4 vCPUs.", "Together these used 4.5 vCPU-hours.", "Its runs, timed or not, include those on the perfect crystal, but not any shared ones behind its element's energy."]}}